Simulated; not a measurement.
{"formula": "K2ZrSi3O9", "space_group": "P6_3/m", "property": "point defect", "of": {"defect": "P on Si's site"}, "method": {"name": "HSE06 supercell at one k-point, with the atoms held where r²SCAN left them after a search in PBEsol, and corrected for its size", "program": "VASP 6.6.1, with our DFT code for the band gap and the permittivities, and pydefect 0.10.1 for the correction"}, "notes": ["Charges from +1 to −3 were calculated, in a supercell of 90 atoms whose images lie 10.2 Å apart. There, at one mean-value k-point, away from Γ, VASP relaxed 20 defect structures with PBEsol, and then, with r²SCAN, the best at each charge that the defect held. A relaxation stops, often at its first step in the second functional, once it is predicted to gain under 4 meV more in the first or 8 meV in the second, and that gain is counted. One that runs out of steps may have up to 50 meV left. The size correction (after Kumagai and Oba) uses a static permittivity of 8.8 to 9.4 by axis.", "Only the nearest neighbours are listed, so longer bonds may be left out.", "The remaining notes are on the crystal's structure and ground state.", "The gap in r²SCAN is typically 20 to 30% too narrow, by our tests."], "caution": "Some of these results are doubtful; see the notes after them.", "structure": {"cell": {"a": 6.927, "c": 10.242}, "sites": [["K", "4f", "1/3", "2/3", 0.0547], ["Zr", "2b", 0, 0, 0], ["Si", "6h", 0.3859, 0.1241, 0.25], ["O", "6h", 0.4841, 0.3949, 0.25], ["O", "12i", 0.0161, 0.7611, 0.6167]], "relaxed_in": "r²SCAN", "starting_structure": "a measured one from the Crystallography Open Database"}, "values": {"host_band_gap_eV": 6.68, "stable_charges": null, "transition_levels": [{"charges": "+1/-1", "above_valence_band_eV": null, "below_conduction_band_eV": null}, {"charges": "-1/-3", "above_valence_band_eV": null, "below_conduction_band_eV": null}]}, "ground_state": {"method": "r²SCAN", "program": "our DFT code", "energy_above_hull_meV_per_atom": 0, "magnetic_order": "none"}, "notes_on_the_results": {"notes": ["VASP then ran HSE06 on four of the defect's structures and on the perfect cell, with the atoms held. Those are the states that were stable in r²SCAN or might become so, and the hybrid hasn't tested any other charge. The valence-band top is the perfect cell's highest level, moved by r²SCAN's step from its k-point to the true top, and the gap of 6.7 eV is HSE06's by our DFT code.", "The study in r²SCAN has these doubts. At a charge of −3, but for the move of the conduction-band bottom to HSE06's, electrons are bound hardly more deeply than in the perfect crystal, if at all, and may lie on the host. So that charge isn't counted. By this method an electron also traps itself in the perfect crystal, by 0.80 eV, so no more than the rest of its depth binds it to the defect. Whether a charge more negative than −1 is stable isn't known, since that turns on an energy that this method can't give. The hybrid ran only on its structures, so a level beside a charge of −3 isn't settled here either.", "As the Fermi level rises through the gap, the defect's charge seems to go from +1 to −1, then −3. (+1/−1) isn't settled: at a charge of 0, the study in r²SCAN, with self-interaction taken out, traps its electron, and the hybrid binds it less than that study does, and by under 0.6 eV if at all, on a structure from that study. Whatever that state's energy, the charges +1 and −1 cross 5.42 eV above the valence-band top and 1.26 eV below the conduction-band bottom, so the donor level is at least that deep. The charge of −1 may not be stable at all, since the state at a charge of 0 may lie lower. (−1/−3) isn't settled: at a charge of −2, its hole might trap itself in so polar a crystal, and no distortion that would trap it was calculated. Whatever that state's energy, the charges −1 and −3 cross 6.65 eV above the valence-band top and 0.03 eV below the conduction-band bottom. The charge of −1 may not be stable at all, since the state at a charge of −2 may lie lower.", "Counting from the valence-band top, the study from r²SCAN's energies, in the same gap, has (+1/0) at 5.23 eV; (0/−1) at 5.40 eV; (−1/−3) unsettled at 6.51 eV. That study's energy at a charge of 0 isn't plain r²SCAN's, whose self-interaction tends to spread a carrier. The trapped electron's energy is taken from its orbital, as calculated in the same structure without that carrier. Not all of that study's levels are settled.", "At a charge of +1, it has 4 O at 1.51 to 1.57 Å, where Si had 4 O at 1.60 to 1.65 Å. At a charge of −1, it has 3 O at 1.59 to 1.62 Å, where Si had 4 O at 1.60 to 1.65 Å (of which 1 O is now 3.26 Å away), and lies 1.2 Å off the site. At a charge of −3, it has 2 O at 1.64 to 1.78 Å, where Si had 4 O at 1.60 to 1.65 Å (of which 2 O are now 2.88 to 3.32 Å away), and lies 0.6 Å off the site, and one O atom has moved 1.6 Å away from the defect's site.", "With self-interaction taken out, the study in r²SCAN traps an electron 1.45 eV from the conduction-band bottom, at a charge of 0. Methods can differ by half an eV or more on such a carrier, even on one structure.", "These further numbers aren't settled. A state at a charge of 0 isn't counted, since a carrier is bound less than in r²SCAN with its self-interaction taken out. If it is counted, then by HSE06's own states, at +1, 0, −1 and −3, the metastable (+1/0) lies 0.35 eV below the conduction-band bottom.", "HSE06 often makes so wide a gap too narrow, by a few tenths of an eV or, in the widest, by over 2 eV, so levels may lie further from one edge or both than is given, and one just inside the true gap may be missed."], "on_the_method": {"known_error": "Twenty donors' levels were 0.13 eV from measured ones on average, but the eight deeper than 0.1 eV were 0.3 off and the worst 1.2."}}, "run_times": {"this_property": ["Our DFT code, r²SCAN single point (30 atoms, 48 k-points): 14 s on 4 vCPUs (Intel Xeon 6975P-C).", "Our DFT code, HSE06 single point with band energies (30 atoms, 18 k-points, bands at 1 k-point): 97 s on 16 vCPUs (Intel Xeon).", "Our DFT code, r²SCAN single point with band energies (30 atoms, 75 k-points, bands at 4 k-points): 9 s on 16 vCPUs (Intel Xeon).", "Our DFT code, r²SCAN DFPT Γ-point phonons, permittivity and Born charges with their ground state (30 atoms, 48 k-points, further k-points of its own for the field's response): 2.6 min on 16 vCPUs (Intel Xeon).", "pydefect, finite-size charge corrections, 33 runs: 2 to 5 s each on 4 vCPUs, summing to 76 s.", "Its runs, timed or not, include those on the perfect crystal, and the semilocal search for the defect's structures."]}}